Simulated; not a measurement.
{"formula": "B3AsO6", "space_group": "C2/c", "property": "Bader charges", "method": {"name": "r²SCAN, with Bader's analysis of the density", "program": "our DFT code", "known_error": "In our tests on over 100 crystals, our DFT code's and VASP's mean charges of an element differed by 0.01 e in the median, and by about 0.3 e at most, in perchlorates, where our DFT code's match a calculation with all the electrons."}, "notes": ["Sites are numbered by element in the order of the structure's list, and are given only where an element's atoms differ by 0.05 e or more.", "A Bader charge is not an oxidation state: in a salt it's usually smaller, and in an alloy it also counts how the atoms share the space.", "Our own script averages the atoms' charges, and gives any maximum of the density on a bond between two like atoms of a non-metal or metalloid to those atoms.", "The remaining notes are on the crystal's structure and ground state.", "The gap in r²SCAN is typically 20 to 30% too narrow, by our tests."], "values": {"mean_charges_e": {"B": 2.45, "As": 1.94, "O": -1.55}, "charges_of_unlike_sites_e": {"O1": -1.57, "O2": -1.63, "O3": -1.44}, "mean_basin_volumes_Å3": {"B": 1.4, "As": 14.1, "O": 14.0}}, "structure": {"cell": {"a": 9.871, "b": 8.315, "c": 6.233, "beta": 126.96}, "sites": [["B", "4e", 0, 0.2144, 0.25], ["B", "8f", 0.2106, 0.4255, 0.5658], ["As", "4e", 0, 0.7094, 0.25], ["O", "8f", 0.0757, 0.3224, 0.49], ["O", "8f", 0.1279, 0.1217, 0.2667], ["O", "8f", 0.1763, 0.4206, 0.9664]], "relaxed_in": "r²SCAN", "starting_structure": "a calculated one from the Open Quantum Materials Database"}, "ground_state": {"method": "r²SCAN", "program": "our DFT code", "energy_above_hull_meV_per_atom": 92, "magnetic_order": "none"}, "notes_on_the_results": {"notes": ["The remaining notes are on the crystal's structure and ground state.", "Another structure of this formula, one built by analogy in space group C2, lies 84 meV per atom below the crystal."]}, "run_times": {"this_property": ["Our DFT code, r²SCAN single point with Bader charges (20 atoms, 192 k-points): 11 s on 16 vCPUs (Intel Xeon)."]}}